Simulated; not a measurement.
{"formula": "SrRhF6", "space_group": "R-3", "property": "magnetic ordering temperature, exchange couplings and magnons", "method": {"name": "r²SCAN fit to collinear orders' energies, with a classical Monte Carlo", "program": "The DFT code and UppASD 6.0.2", "known_error": "On insulators in our tests, it came within a quarter of the measured ordering temperature for 8 of 17, and was mostly too high."}, "notes": ["These values belong to the calculated collinear order, which may well not be the real one, and another order would have others.", "The couplings are from the energies of collinear orders, with the relaxed crystal held. 14 runs were made, in cells of up to 32 atoms. The k-meshes have 40 to 98 points.", "The Curie–Weiss temperature is much rougher than an ordering temperature, and can have the wrong sign where couplings compete.", "A coupling's neighbours are the number of such pairs that an atom of its first site has, on average.", "With the same couplings, quantum spins S would have mean-field and Curie–Weiss temperatures (S + 1)/S times as large as these classical ones.", "The remaining notes are on the crystal's structure and ground state.", "r²SCAN can choose the wrong magnetic order, or give one to a crystal that really has none."], "caution": "The crystal's structure or ground state is in some doubt; see the notes after the results.", "values": {"curie_temperature_K": 1.6, "mean_field_temperature_K": 2.0, "curie_weiss_temperature_K": 2.0, "model_keeps_the_order": true, "magnon_bandwidth_meV": 1.9, "spin_wave_stiffness_meV_Å2": 5.1, "exchange_stiffness_pJ_per_m": 0.02, "mean_spins_with_what_they_induce_μB": {"Rh": 1.0}, "chief_couplings": [{"pair": "Rh–Rh", "distance_Å": 5.32, "neighbours": 6, "J_meV": 0.01}, {"pair": "Rh–Rh", "distance_Å": 5.91, "neighbours": 6, "J_meV": 0.07}, {"pair": "Rh–Rh", "distance_Å": 7.95, "neighbours": 6, "J_meV": 0.01}, {"pair": "Rh–Rh", "distance_Å": 9.21, "neighbours": 6, "J_meV": 0.0}]}, "structure": {"cell": {"a": 5.316, "c": 15.145}, "sites": [["Sr", "3a", 0, 0, 0], ["Rh", "3b", 0, 0, 0.5], ["F", "18f", 0.0284, 0.3039, 0.4254]], "relaxed_in": "r²SCAN", "starting_structure": "a calculated one from the Alexandria database"}, "ground_state": {"method": "r²SCAN", "program": "dft", "energy_above_hull_meV_per_atom": 36, "magnetic_order": "ferromagnetic", "kind_of_order_is_decided_in_this_method": false}, "notes_on_the_results": {"notes": ["They are fitted to E = −Σ J e·e over pairs of unit vectors, so a positive J favours parallel spins. There are 4 couplings, out to 9.2 Å, which take in those of longer bonds. The fit misses the energies by 0.00 meV per spin, where those energies span 0.47 meV per spin.", "All of one atom's couplings add up to: Rh +0.52 meV.", "In the model this order is stable against every small turn, so no spiral, canting or other order lies lower.", "The magnons are from linear spin-wave theory without anisotropy. Their stiffness is the geometric mean of three principal values that run from 3.4 to 12 meV Å².", "The remaining notes are on the crystal's structure and ground state.", "The crystal lies 36 meV per atom above another structure of this formula, one built by analogy with a form of BaIrF₆, in space group R-3 too but with its atoms arranged differently.", "Another structure of this formula, one from the Materials Project in space group R-3m, lies 30 meV per atom below the crystal.", "The magnetic order is undecided, since the lowest states are too close to rank with confidence.", "The gap depends on the order: in r²SCAN and on the same k-points, another state, with opposed spins and no net moment, has a gap that is 0.13 eV wider.", "Without a U, the gap in r²SCAN of a compound with moments on an open d shell can be several times too narrow.", "The ground state leaves out spin–orbit coupling, which is strong on Rh, and can change or remove the moments, and with them the order and any gap."]}, "run_times": {"this_property": ["r²SCAN single point, 14 runs (spin-polarised): from 7 s (16 atoms, 98 k-points) to 34 s (32 atoms, 48 k-points) on 16 vCPUs (AMD EPYC), summing to 4.5 min.", "UppASD, classical Heisenberg Monte Carlo temperature scan with the model's ground state and spin waves (1 spin and 12 couplings per cell, supercells of some thousands of spins): 26 s on 16 vCPUs (AMD EPYC).", "Together these used 78 vCPU-minutes."]}}